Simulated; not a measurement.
{"material": "amorphous SiO₂/largely crystalline HfO₂ with an oxide layer of 50% Ca and 50% La", "family": "dipole layers between amorphous silica and largely crystalline hafnia", "design": {"dopant": "Ca", "codopant": "La", "share": 50}, "added_cations_1e14_per_cm2": {"Ca": 3.63, "La": 3.63}, "method": "Learned potentials made this structure. NEP89 quenched the two films, and PET-MAD relaxed them, and then, with every mass set to 25 u, melted the middle of the stack at 5000 K, held it at 3200 K for 4.5 ps, cooled it to 1400 K in 9 ps and then to 100 K, and relaxed it. r²SCAN at 500 eV (PAW, Γ point, dipole correction) then relaxed it for up to 12 steps, towards 0.12 eV/Å. Atoms tagged 0 stayed where the potentials put them, and those tagged 2 moved as one body. The undoped stacks' and crystalline oxides' values were calculated beforehand in the DFT code, with the same PAW files. A threshold shift is the vacuum step of a blank, which is the same stack with a layer of HfO₂, less this stack's.", "check_against_measurements": "This method missed its check: for six elements, differences between mean shifts were 0.32 V off, where 0.25 was allowed and predicting no change gives 0.44. That supports a large change's direction, and not its size. The other quantities are unchecked. No measured shift was compared for Ca.", "limits": "There is no silicon channel, gate metal or fixed charge, and the layer was put at the interface by hand. The potentials have no explicit long-range electrostatics. PET-MAD's energies favour large dipoles more than r²SCAN's do, so it probably exaggerates differences between layers. The slab's free faces can set its gap. The melt's height is fixed by an assumed volume for each oxide, which the added thickness mostly repeats.", "note": "This is one small glass. Its step scatters from glass to glass by 0.6 to 1.2 V, depending on the layer, so only the mean of many is a prediction. A state's shares are as the DFT code divides it among the atoms, and another division would give other shares.", "zero_of_the_shifts": "The blank only adds HfO₂ to HfO₂, which should shift nothing, yet its vacuum step lies 0.26 ± 0.05 V from that of the stack with no layer, for an unknown cause. So the zero of these shifts is unsure by about that much, and those from the blank were mostly more negative than the measured ones.", "threshold_shift_of_all_cells_V": {"mean": -0.722, "standard_error": 0.076, "cells": 127, "mean_from_the_stack_with_no_layer": -0.454}, "r2SCAN": {"vacuum_step_hafnia_less_silica_eV": 0.235, "slab_gap_eV": 3.672, "highest_filled_state_shares": {"O": 0.94, "Si": 0.0, "Hf": 0.05, "La": 0.0, "Ca": 0.0}, "lowest_empty_state_shares": {"O": 0.69, "Si": 0.23, "Hf": 0.01, "La": 0.03, "Ca": 0.04}, "threshold_shift_V": -2.097, "largest_force_left_eV_per_angstrom": 0.103, "dopants": {"Ca": {"effective_coordination_number": 5.12, "oxygen_bond_angstrom": 2.4, "share_of_its_oxygens_on_Si": 0.6, "share_of_its_oxygens_on_Hf": 0.5}, "La": {"effective_coordination_number": 4.51, "oxygen_bond_angstrom": 2.395, "share_of_its_oxygens_on_Si": 0.39, "share_of_its_oxygens_on_Hf": 0.67}}, "Si_O_Si_bridges": 41, "oxygens_on_one_Si": 14, "O_O_bonds": 0}, "structure_from_the_learned_potentials": {"cell_angstrom": [10.5, 10.5, 29.0], "elements": "O O O O Si O Si O O O O O Si O O Si Si Si O Si Si O O O Si O Si O O Si O O O Si O O O O O Si Si O O Si O O O O O Si Si O O O O O O Si Si O Si O O O Si Si O O Si O O Si O Hf Hf O O O O O O O O O O O O Hf O O Hf Hf O O O Hf Hf O O Hf O Hf Hf O Hf Hf Hf Hf O O Hf O Hf O O O O O O O O O O Hf O O O O Hf Hf Hf Hf O O O O Hf O Hf O O Hf O O O La O O O O La O La O Ca Ca Ca Ca O O La O", "tags": "010011110010000101000110111100010010000011101100100010111111000110101101212112222211122112221222111211121121112222121111211121222112122222212111111111111111111111", "positions_angstrom": [[7.958, 3.794, 7.652], [6.005, 8.276, 10.0], [5.118, 6.359, 5.352], [9.864, 5.05, 6.101], [2.972, 9.444, 9.691], [0.946, 2.902, 9.87], [3.354, 4.813, 10.781], [5.27, 0.163, 11.736], [9.252, 0.925, 7.803], [0.346, 1.408, 5.67], [3.557, 3.633, 11.861], [6.62, 9.999, 7.666], [1.799, 3.466, 8.614], [5.679, 4.941, 7.44], [5.818, 0.955, 5.493], [4.926, 7.498, 10.977], [1.825, 1.175, 6.348], [8.562, 5.941, 11.735], [1.164, 7.209, 6.559], [4.845, 2.131, 6.043], [5.746, 4.946, 5.808], [6.435, 3.438, 9.736], [6.997, 2.032, 11.895], [1.703, 10.051, 6.353], [10.378, 2.041, 10.74], [7.604, 4.6, 11.82], [0.288, 2.595, 16.585], [9.011, 2.896, 10.435], [5.318, 7.782, 7.681], [0.31, 5.913, 7.133], [3.46, 8.271, 6.007], [2.04, 5.737, 11.043], [8.858, 8.914, 8.832], [5.643, 9.071, 8.615], [3.484, 8.241, 10.697], [2.117, 8.838, 8.432], [7.311, 4.863, 5.343], [4.976, 3.59, 5.291], [1.847, 2.175, 7.636], [2.095, 8.552, 6.833], [9.426, 7.496, 9.416], [6.901, 6.883, 15.307], [7.429, 0.361, 9.956], [9.296, 1.217, 6.174], [0.637, 1.185, 15.793], [3.211, 3.941, 9.331], [4.357, 10.012, 8.933], [9.771, 6.56, 8.158], [8.342, 6.646, 10.28], [6.4, 3.652, 8.124], [5.002, 7.804, 6.081], [8.697, 2.614, 5.598], [0.215, 7.704, 10.413], [8.28, 0.032, 5.624], [10.002, 0.492, 10.226], [7.779, 9.935, 12.428], [4.63, 5.876, 10.728], [8.836, 0.042, 9.143], [6.848, 0.398, 11.538], [5.379, 7.661, 12.515], [6.719, 10.214, 6.028], [3.318, 1.574, 5.77], [5.481, 2.404, 7.554], [0.318, 1.85, 12.268], [2.118, 0.441, 15.554], [8.514, 4.124, 6.155], [2.395, 0.148, 10.532], [6.064, 8.851, 5.404], [7.535, 3.223, 10.952], [8.063, 6.863, 12.91], [1.253, 4.799, 7.865], [0.855, 6.714, 11.6], [6.293, 2.492, 21.885], [9.281, 9.557, 19.535], [7.758, 2.49, 23.278], [4.19, 7.076, 15.076], [5.992, 4.013, 15.608], [1.04, 5.992, 21.888], [1.04, 9.497, 21.885], [1.043, 2.495, 21.894], [9.016, 9.505, 21.687], [3.804, 7.746, 23.644], [3.687, 2.59, 18.629], [2.264, 4.714, 19.644], [3.669, 4.996, 17.374], [6.61, 4.238, 23.707], [3.767, 9.506, 21.688], [5.67, 2.569, 19.355], [5.146, 7.562, 20.094], [3.802, 4.244, 23.654], [5.18, 7.74, 22.178], [7.763, 5.989, 23.276], [5.156, 4.441, 20.044], [1.365, 7.745, 23.697], [9.018, 2.493, 21.695], [5.174, 0.742, 22.177], [7.322, 6.472, 19.615], [5.868, 2.148, 17.388], [5.796, 9.498, 17.674], [10.424, 0.745, 22.18], [0.879, 2.474, 18.13], [4.642, 9.422, 19.341], [1.775, 8.646, 18.091], [6.616, 7.74, 23.703], [7.459, 8.46, 13.959], [2.07, 2.811, 19.709], [7.763, 9.494, 23.274], [4.291, 3.293, 16.471], [9.193, 2.687, 17.03], [0.846, 3.792, 15.675], [2.512, 5.992, 23.274], [6.29, 9.492, 21.888], [2.511, 2.494, 23.282], [9.05, 4.244, 23.651], [10.452, 3.984, 20.053], [1.359, 0.742, 23.706], [6.218, 6.308, 17.963], [7.529, 3.384, 19.202], [10.3, 7.771, 20.115], [8.928, 5.797, 18.696], [9.05, 0.742, 23.652], [0.933, 6.655, 17.515], [2.233, 7.22, 19.624], [0.456, 6.013, 19.357], [6.607, 0.742, 23.703], [5.973, 9.372, 15.033], [3.801, 0.745, 23.65], [1.362, 4.246, 23.709], [10.428, 7.745, 22.175], [9.266, 2.417, 19.237], [5.47, 7.768, 16.497], [10.426, 4.242, 22.183], [7.698, 8.324, 19.465], [9.017, 5.995, 21.691], [9.055, 7.746, 23.644], [3.77, 5.99, 21.691], [2.512, 9.497, 23.272], [3.768, 2.497, 21.696], [5.175, 4.239, 22.182], [10.45, 9.404, 17.99], [6.291, 5.988, 21.892], [3.847, 6.06, 19.222], [10.357, 0.863, 20.113], [5.347, 0.706, 20.067], [1.191, 7.695, 12.822], [2.208, 5.95, 15.748], [3.497, 4.247, 14.764], [8.179, 0.657, 18.739], [2.837, 10.029, 19.03], [3.823, 7.716, 17.791], [7.269, 0.477, 16.679], [2.268, 9.508, 16.258], [0.066, 9.908, 12.922], [10.15, 5.625, 11.926], [2.044, 2.802, 13.715], [4.116, 9.321, 13.446], [4.048, 1.679, 10.54], [7.695, 4.694, 16.988], [2.147, 0.178, 13.919], [3.22, 1.634, 15.773], [5.484, 5.409, 13.905], [9.061, 9.312, 14.619]]}, "structure_after_r2SCAN": {"cell_angstrom": [10.5, 10.5, 29.0], "elements": "O O O O Si O Si O O O O O Si O O Si Si Si O Si Si O O O Si O Si O O Si O O O Si O O O O O Si Si O O Si O O O O O Si Si O O O O O O Si Si O Si O O O Si Si O O Si O O Si O Hf Hf O O O O O O O O O O O O Hf O O Hf Hf O O O Hf Hf O O Hf O Hf Hf O Hf Hf Hf Hf O O Hf O Hf O O O O O O O O O O Hf O O O O Hf Hf Hf Hf O O O O Hf O Hf O O Hf O O O La O O O O La O La O Ca Ca Ca Ca O O La O", "tags": "010011110010000101000110111100010010000011101100100010111111000110101101212112222211122112221222111211121121112222121111211121222112122222212111111111111111111111", "positions_angstrom": [[7.958, 3.794, 7.652], [6.07, 8.297, 9.96], [5.118, 6.359, 5.352], [9.864, 5.05, 6.101], [2.974, 9.451, 9.676], [0.972, 2.91, 9.873], [3.399, 4.853, 10.687], [5.301, 0.231, 11.64], [9.252, 0.925, 7.803], [0.346, 1.408, 5.67], [3.611, 3.693, 11.767], [6.62, 9.999, 7.666], [1.799, 3.466, 8.614], [5.679, 4.941, 7.44], [5.818, 0.955, 5.493], [4.973, 7.552, 10.921], [1.825, 1.175, 6.348], [8.592, 5.934, 11.702], [1.164, 7.209, 6.559], [4.845, 2.131, 6.043], [5.746, 4.946, 5.808], [6.409, 3.468, 9.734], [7.085, 2.046, 11.871], [1.703, 10.051, 6.353], [10.314, 2.103, 10.681], [7.612, 4.618, 11.8], [0.137, 2.982, 16.152], [8.985, 2.967, 10.285], [5.318, 7.782, 7.681], [0.31, 5.913, 7.133], [3.46, 8.271, 6.007], [2.061, 5.75, 10.912], [8.858, 8.914, 8.832], [5.643, 9.071, 8.615], [3.516, 8.253, 10.657], [2.117, 8.838, 8.432], [7.311, 4.863, 5.343], [4.976, 3.59, 5.291], [1.847, 2.175, 7.636], [2.095, 8.552, 6.833], [9.425, 7.498, 9.417], [6.846, 7.116, 15.152], [7.417, 0.435, 9.861], [9.296, 1.217, 6.174], [0.571, 1.578, 15.352], [3.236, 3.962, 9.257], [4.357, 10.012, 8.933], [9.771, 6.56, 8.158], [8.339, 6.637, 10.251], [6.4, 3.652, 8.124], [5.002, 7.804, 6.081], [8.697, 2.614, 5.598], [0.211, 7.72, 10.422], [8.28, 0.032, 5.624], [9.991, 0.53, 10.195], [7.847, 9.953, 12.24], [4.67, 5.926, 10.691], [8.829, 0.046, 9.126], [6.875, 0.444, 11.444], [5.483, 7.792, 12.41], [6.719, 10.214, 6.028], [3.318, 1.574, 5.77], [5.481, 2.404, 7.554], [0.182, 1.971, 12.215], [2.052, 0.801, 15.2], [8.514, 4.124, 6.155], [2.354, 0.133, 10.511], [6.064, 8.851, 5.404], [7.542, 3.257, 10.919], [8.158, 6.893, 12.863], [1.253, 4.799, 7.865], [0.878, 6.679, 11.557], [6.136, 2.985, 21.457], [9.155, 10.032, 19.111], [7.601, 2.982, 22.85], [4.101, 7.524, 14.768], [5.841, 4.358, 15.367], [0.883, 6.485, 21.46], [0.884, 9.99, 21.457], [0.886, 2.988, 21.467], [8.859, 9.998, 21.259], [3.647, 8.239, 23.216], [3.52, 3.075, 18.255], [2.115, 5.163, 19.248], [3.529, 5.468, 16.996], [6.453, 4.73, 23.279], [3.61, 9.999, 21.261], [5.522, 3.04, 18.999], [5.006, 8.057, 19.695], [3.646, 4.737, 23.227], [5.023, 8.233, 21.75], [7.606, 6.482, 22.849], [5.008, 4.914, 19.646], [1.208, 8.238, 23.269], [8.862, 2.986, 21.268], [5.017, 1.235, 21.749], [7.215, 6.954, 19.284], [5.654, 2.524, 17.064], [5.617, 9.925, 17.309], [10.267, 1.238, 21.752], [0.738, 2.936, 17.685], [4.44, 9.902, 18.961], [1.607, 9.079, 17.721], [6.459, 8.233, 23.275], [7.544, 8.559, 13.816], [1.879, 3.267, 19.317], [7.606, 9.987, 22.846], [4.095, 3.705, 16.197], [9.04, 3.049, 16.568], [0.678, 4.189, 15.241], [2.356, 6.485, 22.846], [6.133, 9.984, 21.46], [2.354, 2.986, 22.854], [8.893, 4.737, 23.223], [10.296, 4.44, 19.616], [1.202, 1.235, 23.278], [6.031, 6.713, 17.685], [7.378, 3.826, 18.757], [10.168, 8.251, 19.678], [8.778, 6.274, 18.304], [8.893, 1.234, 23.224], [0.787, 7.086, 17.102], [2.077, 7.671, 19.228], [0.324, 6.466, 18.952], [6.45, 1.235, 23.275], [6.071, 9.64, 14.744], [3.644, 1.238, 23.223], [1.205, 4.739, 23.281], [10.271, 8.238, 21.747], [9.117, 2.873, 18.796], [5.366, 8.136, 16.255], [10.27, 4.735, 21.755], [7.575, 8.792, 19.023], [8.86, 6.488, 21.263], [8.898, 8.239, 23.216], [3.613, 6.483, 21.263], [2.355, 9.99, 22.844], [3.611, 2.99, 21.268], [5.018, 4.732, 21.754], [10.314, 9.902, 17.56], [6.134, 6.481, 21.464], [3.716, 6.506, 18.843], [10.238, 1.358, 19.687], [5.175, 1.175, 19.659], [1.275, 7.564, 12.824], [2.026, 6.407, 15.302], [3.344, 4.626, 14.443], [8.023, 1.116, 18.366], [2.643, 10.514, 18.61], [3.682, 8.176, 17.447], [7.064, 0.944, 16.32], [2.166, 9.858, 15.878], [0.134, 10.02, 12.761], [10.18, 5.571, 11.822], [1.896, 3.116, 13.489], [4.125, 9.453, 13.372], [3.973, 1.701, 10.598], [7.568, 5.228, 16.604], [2.184, 0.467, 13.585], [3.122, 2.005, 15.44], [5.342, 5.646, 13.676], [9.237, 9.307, 14.372]]}, "run_times": ["melt and quench of 2 cells with the learned potential PET-MAD, 64 runs (162 atoms): 2,109 to 5,651 s each on 4 vCPUs (AMD EPYC, Intel Xeon).", "r²SCAN relaxation, 128 runs (162 atoms): 99 to 1,797 s each on 16 vCPUs (AMD EPYC, Intel Xeon).", "HSE06 single point, 4 runs (162 atoms): 420 to 709 s each on 16 vCPUs (AMD EPYC)."]}